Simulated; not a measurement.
{"formula": "C16H8O10Sc2", "space_group": "I4_122", "property": "spin–orbit splittings at the band edges", "method": {"name": "r²SCAN with spin–orbit coupling", "program": "dft", "known_error": "In our tests on 11 semiconductors with no atom heavier than tellurium, r²SCAN's split-off energies were typically 5% under the measured ones (in Carrier and Wei, arXiv:cond-mat/0403409), while its gaps are usually too narrow, and its spin splittings have had only one test against measurement (Sakano et al., arXiv:1205.3005)."}, "notes": ["The bands, and so the gap, were made self-consistent with spin–orbit coupling, with no atom moved.", "Coordinates of k are in the reciprocal axes of the conventional cell.", "The remaining notes are on the crystal's structure and ground state.", "The gap in r²SCAN+rVV10 is typically 20 to 30% too narrow, by our tests."], "structure": {"cell": {"a": 15.372, "c": 12.447}, "sites": [["Sc", "8e", 0.1836, 0.8164, 0], ["H", "8c", 0, 0, 0.1279], ["H", "8f", 0.693, 0.25, 0.125], ["H", "16g", 0.0636, 0.6245, 0.8254], ["C", "8c", 0, 0, 0.2148], ["C", "8c", 0, 0, 0.4407], ["C", "16g", 0.0365, 0.5689, 0.8669], ["C", "16g", 0.038, 0.5682, 0.9788], ["C", "16g", 0.082, 0.6403, 0.0377], ["O", "8f", 0.7555, 0.25, 0.125], ["O", "16g", 0.0995, 0.7087, 0.9862], ["O", "16g", 0.1006, 0.6277, 0.1352]], "relaxed_in": "r²SCAN+rVV10", "starting_structure": "a measured one from the Crystallography Open Database"}, "values": {"r²SCAN_gap_without_the_coupling_eV": 3.32, "r²SCAN_gap_with_the_coupling_eV": 3.32, "valence_top_at": "zone-boundary point k = (1, 0, 0)", "conduction_bottom_at": "Γ", "valence_spin_splitting_meV": 0, "valence_spin_splitting_coefficient_α_eV_Å": "under 0.05", "conduction_spin_splitting_meV": 0, "conduction_spin_splitting_coefficient_α_eV_Å": "under 0.05"}, "ground_state": {"method": "r²SCAN+rVV10", "program": "dft", "energy_above_hull_meV_per_atom": 170, "magnetic_order": "none"}, "notes_on_the_results": {"notes": ["Without the coupling, neither edge is a threefold level that lies clear of the other bands, so no split-off energy is given.", "Spins at the valence edge: the band's two branches lie within 1 meV of each other. Near the zone-boundary point k = (1, 0, 0) they have no splitting that is linear in k, or one with a coefficient under 0.05 eV Å.", "Spins at the conduction edge: the band's two branches lie within 1 meV of each other. Near Γ they have no splitting that is linear in k, or one with a coefficient under 0.05 eV Å."]}, "run_times": {"this_property": ["r²SCAN single point, 2 runs (72 atoms): 11 s (2×2×2 k-mesh) and 23 s (3×3×3 k-mesh) on 16 vCPUs (AMD EPYC).", "r²SCAN single point with band energies, 2 runs (72 atoms, 2×2×2 k-mesh): 36 s (bands at 13 k-points) and 51 s (bands at 29 k-points) on 16 vCPUs (AMD EPYC).", "r²SCAN+SOC single point with band energies (72 atoms, 2×2×2 k-mesh, with a search for the band edges over many further k-points): 4.5 min on 16 vCPUs (AMD EPYC).", "Together these used 1.7 vCPU-hours."]}}